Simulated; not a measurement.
{"formula": "C11H15Cl2NO2", "space_group": "P2_1", "property": "effective masses", "method": {"name": "r²SCAN+rVV10 without spin–orbit coupling or phonons, as the bare bands' conductivity masses, averaged over each edge's carriers at 300 K", "program": "The DFT code and BoltzTraP2 26.3.1"}, "notes": ["A carrier's mass is the harmonic mean over directions.", "The distance to the next band is the least at one k-point, among the states within 0.1 eV of the edge.", "A density-of-states mass gives the effective density of states at 300 K, and can lie under the conductivity mass where a band isn't parabolic.", "Values are capped at 50 mₑ. A heavier mass is only rough, and the interpolation's noise can make it far too light.", "Coordinates of k are in the reciprocal axes of the conventional cell.", "The remaining notes are on the crystal's structure and ground state.", "In a crystal of molecules, the gap in r²SCAN+rVV10 was typically 35 to 45% narrower than by G₀W₀ in our tests."], "structure": {"cell": {"a": 7.163, "b": 6.004, "c": 14.088, "beta": 88.39}, "sites": [["C", "2a", 0.0995, 0, 0.2049], ["C", "2a", 0.1154, 0.4812, 0.7873], ["C", "2a", 0.1347, 0.393, 0.6113], ["C", "2a", 0.182, 0.1972, 0.2564], ["C", "2a", 0.1753, 0.2501, 0.8207], ["C", "2a", 0.1823, 0.5307, 0.6868], ["C", "2a", 0.1831, 0.4477, 0.518], ["C", "2a", 0.2815, 0.6434, 0.5002], ["C", "2a", 0.2838, 0.7235, 0.6665], ["C", "2a", 0.333, 0.7819, 0.5737], ["C", "2a", 0.3729, 0.238, 0.8527], ["H", "2a", 0.0559, 0.2411, 0.6243], ["H", "2a", 0.0874, 0.9167, 0.0587], ["H", "2a", 0.0855, 0.1861, 0.8785], ["H", "2a", 0.1139, 0.3525, 0.2366], ["H", "2a", 0.1609, 0.8458, 0.2309], ["H", "2a", 0.157, 0.1788, 0.0784], ["H", "2a", 0.1438, 0.3401, 0.4602], ["H", "2a", 0.1607, 0.1285, 0.7633], ["H", "2a", 0.1658, 0.1732, 0.3327], ["H", "2a", 0.1752, 0.6062, 0.8342], ["H", "2a", 0.2999, 0.9624, 0.0993], ["H", "2a", 0.331, 0.2109, 0.2392], ["H", "2a", 0.3266, 0.8291, 0.7245], ["H", "2a", 0.4099, 0.9332, 0.5586], ["H", "2a", 0.4602, 0.544, 0.0824], ["O", "2a", 0.4068, 0.0488, 0.8977], ["O", "2a", 0.4895, 0.3827, 0.8378], ["N", "2a", 0.1628, 0.0154, 0.1028], ["Cl", "2a", 0.1963, 0.51, 0.0351], ["Cl", "2a", 0.3459, 0.7173, 0.3841]], "relaxed_in": "r²SCAN+rVV10", "starting_structure": "a measured one from the Crystallography Open Database"}, "values": {"electron_mass_mₑ": 7.2, "electron_masses_by_direction_mₑ": {"along b": 2.7, "along a": 25, "normal to the ab plane": "over 50"}, "electron_density_of_states_mass_mₑ": 6.5, "effective_density_of_conduction_states_at_300_K_per_cm3": 4.2e+20, "conduction_bottom_at": "zone-boundary point k = (0, 0, 0.5)", "distance_to_the_next_conduction_band_eV": 0.13, "hole_mass_mₑ": 14, "hole_masses_by_direction_mₑ": {"along a": 8.7, "along b": 10, "along c": "over 50"}, "hole_density_of_states_mass_mₑ": 8.5, "effective_density_of_valence_states_at_300_K_per_cm3": 6.3e+20, "valence_top_at": "zone-boundary point k = (0, 0, 0.5)", "distance_to_the_next_valence_band_eV": 0.01}, "ground_state": {"method": "r²SCAN+rVV10", "program": "dft", "energy_above_hull_meV_per_atom": 144, "magnetic_order": "none"}, "notes_on_the_results": {"notes": ["Electrons, whose edge lies at the zone-boundary point k = (0, 0, 0.5): 2.67 mₑ along b, 25.2 along a and over 2700 normal to the ab plane, with a harmonic mean of 7.24. Their density-of-states mass, with all bands and valleys, is 6.51 mₑ. At the edge's own wavevector, the next band lies 0.33 eV higher. Among the states within 0.1 eV of the edge, that vertical distance falls to about 0.13 eV.", "Holes, whose edge lies at the zone-boundary point k = (0, 0, 0.5): 8.66 mₑ along a, 10.4 along b and 140 along c, with a harmonic mean of 13.7. Their density-of-states mass, with all bands and valleys, is 8.54 mₑ. At the edge's own wavevector, the next band lies 0.27 eV lower. Among the states within 0.1 eV of the edge, that vertical distance falls to about 0.01 eV.", "The remaining notes are on the crystal's structure and ground state.", "Its volume ends 6% smaller than in the measured structure from which it began. The calculation leaves out thermal and zero-point expansion."], "on_the_method": {"known_error": "We have no test on crystals of molecules or on bands as narrow as its electrons' and holes', whose masses depend strongly on the functional, and whose real carriers often hop as small polarons."}}, "run_times": {"this_property": ["r²SCAN+rVV10 single point with band energies, 5 runs (62 atoms, 18 k-points): from 21 s (bands at 33 k-points) to 1.7 min (bands at 320 k-points) on 16 vCPUs (AMD EPYC), summing to 5.0 min.", "BoltzTraP2, band interpolation and Boltzmann transport (62 atoms, 10 bands, 238 irreducible k-points): 3 s on 4 vCPUs (Intel Xeon).", "Together these used 80 vCPU-minutes."]}}